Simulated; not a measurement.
{"formula": "K2InSi4O10(OH)", "space_group": "P2_1/m", "property": "orbital make-up of the electronic states", "method": {"name": "r²SCAN, with Löwdin's projections of the states", "program": "our DFT code", "known_error": "In our tests on 61 crystals, our DFT code and VASP agreed within 0.05 eV on a centre and 1 point on a share nine times in ten, but another choice of orbitals often changes a share by 10 to 60% of itself, and typically moves a centre by 0.1 eV, or by 0.3 for an early metal's d and 0.7 for a metal's p."}, "notes": ["Our DFT code projects the states on free atoms' orbitals, made orthogonal by Löwdin's method, and our own script averages over energy, so counts and shares are approximate.", "A shell's centre is the mean energy of the middle 80% of its filled states, over all its element's atoms, and its marks are the means around their 10% and 90% points. Its count includes its share of the bonds, so a formally empty shell has one too.", "What a shell has below the lowest energy that is counted, as in the 2s bands of N, O and F, is left out, so its count can be short.", "Energies are from the valence-band top, and states are counted down to −12 eV, or −17 for K 3p and In 5s. A shell may have gaps between its marks, so its centre is a mean and needn't be a level. Weight in a distant band can pull a mark far out, and the centre too.", "The shares of the highest filled and the lowest empty state are means over any states that are degenerate with them. Those within 0.3 eV can differ, since a flatter band nearby can outweigh that state.", "These states are calculated without spin–orbit coupling, which would split In 5p.", "The remaining notes are on the crystal's structure and ground state.", "The gap in r²SCAN is typically 20 to 30% too narrow, by our tests."], "caution": "Some of these results are doubtful; see the notes after them.", "structure": {"cell": {"a": 11.415, "b": 8.401, "c": 11.668, "beta": 112.24}, "sites": [["K", "2e", 0.0244, 0.25, 0.0282], ["K", "2e", 0.4328, 0.25, 0.0632], ["K", "2e", 0.5314, 0.25, 0.4603], ["K", "2e", 0.9163, 0.25, 0.4155], ["In", "4f", 0.2878, 0.5058, 0.2148], ["H", "2e", 0.2642, 0.25, 0.299], ["H", "2e", 0.5761, 0.25, 0.74], ["Si", "4f", 0.008, 0.5696, 0.2533], ["Si", "4f", 0.2202, 0.0633, 0.4703], ["Si", "4f", 0.2505, 0.5631, 0.8998], ["Si", "4f", 0.3905, 0.0584, 0.7366], ["O", "2e", 0.0487, 0.25, 0.7571], ["O", "2e", 0.1763, 0.25, 0.4649], ["O", "2e", 0.2588, 0.25, 0.2143], ["O", "2e", 0.4093, 0.25, 0.7246], ["O", "2e", 0.6641, 0.25, 0.7489], ["O", "2e", 0.7069, 0.25, 0.0903], ["O", "4f", 0.0874, 0.5351, 0.4018], ["O", "4f", 0.0899, 0.5425, 0.1716], ["O", "4f", 0.1123, 0.5533, 0.7851], ["O", "4f", 0.2473, 0.0123, 0.0221], ["O", "4f", 0.2676, 0.0028, 0.6143], ["O", "4f", 0.3229, 0.0336, 0.4119], ["O", "4f", 0.3542, 0.0302, 0.8577], ["O", "4f", 0.4867, 0.0362, 0.2547]], "relaxed_in": "r²SCAN", "starting_structure": "a measured one from the Crystallography Open Database"}, "values": {"filled_shells": {"K 3p": {"electrons_per_atom": 6.0, "centre_eV": -10.9, "lower_mark_eV": -11.3, "upper_mark_eV": -10.7}, "In 5s": {"electrons_per_atom": 0.5, "centre_eV": -4.93, "lower_mark_eV": -5.9, "upper_mark_eV": -2.6}, "In 5p": {"electrons_per_atom": 0.7, "centre_eV": -3.12, "lower_mark_eV": -5.0, "upper_mark_eV": -1.2}, "H 1s": {"electrons_per_atom": 0.3, "centre_eV": -4.84, "lower_mark_eV": -6.5, "upper_mark_eV": -3.8}, "Si 3p": {"electrons_per_atom": 0.9, "centre_eV": -4.58, "lower_mark_eV": -7.4, "upper_mark_eV": -1.6}, "O 2p": {"electrons_per_atom": 5.2, "centre_eV": -2.57, "lower_mark_eV": -6.4, "upper_mark_eV": -0.4}}, "shares_within_0.3_eV_of_the_valence_band_top_percent": {"O 2p": 95, "Si 3p": 2, "the rest": 3}, "shares_within_0.3_eV_of_the_conduction_band_bottom_percent": {"In 5s": 16, "O 2p": 6, "H 1s": 1, "In 5p": 1, "Si 3p": 1, "the rest": 74}, "shares_of_the_highest_filled_state_percent": {"O 2p": 93, "Si 3p": 1, "the rest": 5}, "shares_of_the_lowest_empty_state_percent": {"In 5s": 15, "O 2p": 4, "H 1s": 1, "In 5p": 1, "the rest": 79}}, "ground_state": {"method": "r²SCAN", "program": "our DFT code", "energy_above_hull_meV_per_atom": 0, "magnetic_order": "none"}, "notes_on_the_results": {"notes": ["The highest energy at which K 3p holds most of the states is −10.66 eV, and the next band begins 1.50 eV above that.", "The rest of the states lies in shells that aren't named, such as most elements' outer s, or in no orbital, as between the atoms. At the conduction-band bottom it is so large that the named shells are a poor description. Most metals' empty p shells aren't projected on, so their neighbours' counts and shares take in part of that weight."]}, "run_times": {"this_property": ["Our DFT code, r²SCAN single point with density of states (76 atoms, 3×3×3 k-mesh, 252-point k-mesh for the density of states): 6.0 min on 16 vCPUs (AMD EPYC)."]}}